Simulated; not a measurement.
{"formula": "Ba3SnBr2", "space_group": "Immm", "property": "orbital make-up of the electronic states", "method": {"name": "r²SCAN+rVV10, with Löwdin's projections of the states", "program": "our DFT code", "known_error": "In our tests on 61 crystals, our DFT code and VASP agreed within 0.05 eV on a centre and 1 point on a share nine times in ten, but another choice of orbitals often changes a share by 10 to 60% of itself, and typically moves a centre by 0.1 eV, or by 0.3 for an early metal's d and 0.7 for a metal's p."}, "notes": ["Our DFT code projects the states on free atoms' orbitals, made orthogonal by Löwdin's method, and our own script averages over energy, so counts and shares are approximate.", "A shell's centre is the mean energy of the middle 80% of its filled states, over all its element's atoms, and its marks are the means around their 10% and 90% points. Its count includes its share of the bonds, so a formally empty shell has one too.", "Energies are from the Fermi level, and states are counted down to −17 eV. A shell may have gaps between its marks, so its centre is a mean and needn't be a level. Weight in a distant band can pull a mark far out, and the centre too.", "Densities of states are of both spins, and are converged to about 5%, except beside narrow peaks and in dips. Those at the Fermi level are averaged over about 0.1 eV, so beside a steep edge they take in its tail.", "The rest of the states lies in shells that aren't named, such as most elements' outer s, or in no orbital, as between the atoms. Most metals' empty p shells aren't projected on, so their neighbours' counts and shares take in part of that weight.", "The empty d shell of Ba is projected on for the shares, and not for the counts.", "The d shell of Ba is wide enough to take in part of the neighbours' states, so its weight at the Fermi level can be too high.", "These states are calculated without spin–orbit coupling, which would split Ba 5p, Br 4p and Sn 5p."], "caution": "The crystal's structure or ground state is in some doubt; see the notes after the results.", "structure": {"cell": {"a": 4.999, "b": 6.823, "c": 14.264}, "sites": [["Ba", "2a", 0, 0, 0], ["Ba", "4i", 0, 0, 0.3391], ["Sn", "2d", 0.5, 0, 0.5], ["Br", "4j", 0.5, 0, 0.1671]], "relaxed_in": "r²SCAN+rVV10", "starting_structure": "a calculated one from the Alexandria database"}, "values": {"filled_shells": {"Ba 5p": {"electrons_per_atom": 5.9, "centre_eV": -14.43, "lower_mark_eV": -14.6, "upper_mark_eV": -14.3}, "Sn 5s": {"electrons_per_atom": 1.7, "centre_eV": -6.17, "lower_mark_eV": -6.6, "upper_mark_eV": -5.6}, "Sn 5p": {"electrons_per_atom": 4.5, "centre_eV": -0.74, "lower_mark_eV": -1.9, "upper_mark_eV": -0.3}, "Br 4p": {"electrons_per_atom": 5.8, "centre_eV": -5.53, "lower_mark_eV": -5.8, "upper_mark_eV": -5.3}}, "states_at_the_fermi_level_per_eV_per_atom": 0.14, "mean_states_per_eV_per_atom_in_ranges_from_the_fermi_level": {"−1.5 to 0 eV": 0.67, "−0.3 to 0 eV": 0.36, "0 to 0.3 eV": 0.14, "0 to 1.5 eV": 0.46}, "shares_at_the_fermi_level_percent": {"Ba 5d": 58, "Sn 5p": 37, "Br 4p": 1, "the rest": 4}, "states_at_the_fermi_level_per_eV_per_atom_of_its_element": {"Ba 5d": 0.16, "Sn 5s": 0.001, "Sn 5p": 0.31, "Br 4p": 0.004}}, "ground_state": {"method": "r²SCAN+rVV10", "program": "our DFT code", "energy_above_hull_meV_per_atom": 35, "magnetic_order": "none"}, "notes_on_the_results": {"notes": ["Within 1.5 eV of the Fermi level the density of states, per eV and atom and averaged over about 0.1 eV, is highest (1.28) at −0.95 eV. It stays above half of that from −1.13 to −0.28 eV. Unaveraged, it is under 0.002, as in a gap or a very light band, from about −5.18 to −1.43 eV.", "The remaining notes are on the crystal's structure and ground state.", "The ground state's bands, in r²SCAN+rVV10, touch or overlap only slightly, and that functional can close a real gap."]}, "run_times": {"this_property": ["Our DFT code, r²SCAN+rVV10 single point with density of states, 2 runs (6 atoms, 8×8×8 k-mesh, 14×14×14 k-mesh for the density of states): 45 to 47 s each on 16 vCPUs (Intel Xeon).", "Of these, the runs added for the analysis of the shells (methods run: r²SCAN+rVV10) used 12 vCPU-minutes.", "Of these, the runs added for the analysis of the Fermi level (methods run: r²SCAN+rVV10) used 13 vCPU-minutes.", "A calculation may also rest on runs that weren't added for it."]}}